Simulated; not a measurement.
{"formula": "Y5AuGa4", "space_group": "P4/mmm", "property": "relaxed structure and formation energy", "method": {"name": "r²SCAN", "program": "dft", "known_error": "On alloys and other crystals with few anions or none in our tests, it missed measured formation enthalpies by 0.05 eV per atom and volumes by 1.5% on average. Its competing phases and elements may have used any of our builds. Put on one zero, their energies agreed within 0.13 meV per atom in nine of ten, but about one magnetic run in fifty ended in another state."}, "notes": ["The values with spin–orbit coupling rest on a further run, with no atom moved. All the others leave it out.", "The hull is built from a list of measured and predicted phases of these elements, in the same method. Most of those were relaxed by a learned potential and then loosely by DFT, which in a few left the potential's cell as it was.", "In our tests the cohesive energies of 22 transition metals missed by 0.4 eV per atom on average, and a compound carries its elements' errors in proportion.", "The states at the Fermi level are averaged over about 0.1 eV.", "A label such as Y1 counts that element's sites, in the structure's order.", "The formation energy is relative to hcp Y (ferromagnetic in r²SCAN, unlike the real metal; the moments lower that metal by about 40 meV per Y atom), fcc Au and α-Ga.", "Our list of phases has no other structure of this formula, so none was compared."], "structure": {"cell": {"a": 3.575, "c": 17.835}, "sites": [["Y", "1a", 0, 0, 0], ["Y", "2g", 0, 0, 0.1993], ["Y", "2g", 0, 0, 0.3997], ["Au", "1d", 0.5, 0.5, 0.5], ["Ga", "2h", 0.5, 0.5, 0.0989], ["Ga", "2h", 0.5, 0.5, 0.2984]], "relaxed_in": "r²SCAN", "before_relaxation": {"source": "a guess, made by putting other elements into a known structure and scaling its cell", "space_group": "P4/mmm", "cell": {"a": 3.459, "c": 19.355}, "sites": [["Y", "1a", 0, 0, 0], ["Y", "2g", 0, 0, 0.2063], ["Y", "2g", 0, 0, 0.4129], ["Au", "1d", 0.5, 0.5, 0.5], ["Ga", "2h", 0.5, 0.5, 0.103], ["Ga", "2h", 0.5, 0.5, 0.3087]]}}, "values": {"formation_energy_eV_per_atom": -0.699, "energy_above_hull_meV_per_atom": 104, "cohesive_energy_eV_per_atom": 4.24, "band_gap_eV": 0.0, "states_at_fermi_level_per_eV_per_atom": 0.44, "unenhanced_sommerfeld_coefficient_mJ_per_K2_per_mol_of_atoms": 1.04, "density_g_per_cm3": 6.7, "volume_Å3_per_atom": 22.8, "magnetic_order": "none", "formation_energy_with_spin_orbit_eV_per_atom": -0.705, "band_gap_with_spin_orbit_eV": 0.0, "states_at_fermi_level_with_spin_orbit_per_eV_per_atom": 0.44, "dimensions_of_bonding": 3, "is_polar": false, "nearest_neighbours_Å": {"Y–Ga": 3.08, "Y–Au": 3.1}, "neighbours": {"Y1": "8 Ga at 3.08 Å and 6 Y (2 at 3.55 and 4 at 3.58 Å)", "Y2": "8 Ga (4 at 3.08 and 4 at 3.10 Å) and 6 Y (1 at 3.55, 1 at 3.57 and 4 at 3.58 Å)", "Y3": "4 Au at 3.10 Å, 4 Ga at 3.11 Å and 6 Y (1 at 3.57 and 5 at 3.58 Å)", "Au": "8 Y at 3.10 Å and 4 Au at 3.58 Å", "Ga1": "8 Y (4 at 3.08 and 4 at 3.10 Å)", "Ga2": "8 Y (4 at 3.08 and 4 at 3.11 Å)"}, "shortest_distances_of_other_pairs_Å": {"Ga–Ga": 3.53, "Au–Ga": 3.6}, "lowest_mixture_of_other_formulas": [{"formula": "YGa", "space_group": "Cmcm", "share_of_atoms": 0.8, "formation_energy_eV_per_atom": -0.764, "structure_is_from": "the Materials Project"}, {"formula": "YAu", "space_group": "Cmcm", "share_of_atoms": 0.2, "formation_energy_eV_per_atom": -0.957, "structure_is_from": "the Materials Project"}], "energy_above_that_mixture_meV_per_atom": 104}, "notes_on_the_results": {"notes": ["DFT reaches this structure both by itself and after a learned potential has taken the relaxation's first steps. No distortion of lower symmetry was looked for, except any that an order of spins or orbitals brings, so the crystal may be unstable against one.", "No lower state came from starting with parallel or opposed spins."]}, "run_times": {"relaxation_and_ground_state": ["The learned potential PET-MAD, first guess at the structure, which DFT may not use (10 atoms): 12 s on 4 vCPUs (AMD EPYC).", "r²SCAN single point, 11 runs (10 atoms): from 7 s (144 k-points, light settings) to 23 s (144 k-points, spin-polarised, light settings) on 4 vCPUs (AMD EPYC), summing to 2.6 min.", "r²SCAN single point, 4 runs (20 atoms, spin-polarised, light settings): from 11 s (72 k-points) to 15 s (98 k-points) on 16 vCPUs (AMD EPYC), summing to 49 s.", "r²SCAN relaxation, 4 runs (10 atoms): from 7 s (64 k-points, 2 steps) to 34 s (64 k-points, spin-polarised, 7 steps) on 4 vCPUs (AMD EPYC), summing to 89 s.", "r²SCAN single point with band energies (10 atoms, 256 k-points, bands at 124 k-points): 10 s on 16 vCPUs (AMD EPYC).", "r²SCAN single point with density of states (10 atoms, 98 k-points, 784-point k-mesh for the density of states): 19 s on 4 vCPUs (AMD EPYC).", "r²SCAN+SOC single point with density of states (10 atoms, 98 k-points, 784-point k-mesh for the density of states): 20 s on 16 vCPUs (AMD EPYC).", "Together these used 40 vCPU-minutes."]}}